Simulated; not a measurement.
{"formula": "BaNi2Si", "space_group": "Pmmn", "property": "plasma frequency and Fermi velocity", "method": {"name": "r²SCAN", "program": "The DFT code and BoltzTraP2 26.3.1", "known_error": "In our tests on 28 metals, its plasma frequencies missed the measured ones by 13% in the median and were mostly too high, most of all in the magnets Fe and FeSn, at 1.7 and 2.6 times the measured."}, "notes": ["BoltzTraP2 interpolated the bands from 564 irreducible k-points. The sums over the Fermi surface are at 300 K, without spin–orbit coupling. The plasma frequency is Drude's, unscreened. All electrons are taken to have one mean free path λ, which isn't calculated. Correlations that make electrons heavier are left out."], "values": {"plasma_frequency_eV": 3.57, "rms_fermi_velocity_1e5_m_per_s": 4.87, "resistivity_times_mean_free_path_1e-16_ohm_m2": 20.3, "lowest_plasma_frequency_eV": 1.45, "highest_plasma_frequency_eV": 4.3, "resistivity_times_mean_free_path_along_best_axis_1e-16_ohm_m2": 14.0, "resistivity_times_mean_free_path_along_worst_axis_1e-16_ohm_m2": 89.8}, "structure": {"origin_choice": 2, "cell": {"a": 4.029, "b": 6.491, "c": 6.04}, "sites": [["Ba", "2a", 0.25, 0.25, 0.1211], ["Ni", "4e", 0.25, 0.0647, 0.5945], ["Si", "2b", 0.25, 0.75, 0.4062]], "relaxed_in": "r²SCAN", "starting_structure": "a calculated one from the Open Quantum Materials Database"}, "ground_state": {"method": "r²SCAN", "program": "dft", "energy_above_hull_meV_per_atom": 0, "magnetic_order": "none"}, "notes_on_the_results": {"notes": ["The plasma frequency is 4.30 eV along b, 4.19 along a and 1.45 along c, with a root mean square of 3.57.", "The resistivity times λ is 14.0 × 10⁻¹⁶ Ω m² along b, 15.2 along a and 89.8 along c, with a harmonic mean of 20.3."]}, "run_times": {"this_property": ["r²SCAN single point with band energies (8 atoms, 280 k-points, bands at 96 k-points): 31 s on 4 vCPUs (AMD EPYC).", "r²SCAN single point with band energies, 4 runs (8 atoms, 280 k-points): from 9 s (bands at 320 k-points) to 18 s (bands at 564 k-points) on 16 vCPUs, summing to 56 s.", "BoltzTraP2, band interpolation and Boltzmann transport, 3 runs (8 atoms, 6 bands): from 5 s (236 irreducible k-points) to 6 s (96 irreducible k-points) on 4 vCPUs (AMD EPYC), summing to 16 s.", "Together these used 18 vCPU-minutes."]}}